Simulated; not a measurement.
{"formula": "TlAgHfS3", "space_group": "P2_1/m", "property": "spin–orbit splittings at the band edges", "method": {"name": "r²SCAN with spin–orbit coupling", "program": "dft", "known_error": "In our tests on 11 semiconductors with no atom heavier than tellurium, r²SCAN's split-off energies were typically 5% under the measured ones (in Carrier and Wei, arXiv:cond-mat/0403409), while its gaps are usually too narrow, and its spin splittings have had only one test against measurement (Sakano et al., arXiv:1205.3005)."}, "notes": ["The bands, and so the gap, were made self-consistent with spin–orbit coupling, with no atom moved.", "The crystal has an inversion, which with time reversal keeps every level twofold, so no band's spins are split.", "Coordinates of k are in the reciprocal axes of the conventional cell.", "The remaining notes are on the crystal's structure and ground state.", "r²SCAN puts Cu's and Ag's filled d levels too high, so such a compound's gap is typically 0.6 to 1.1 eV too narrow, and can close."], "values": {"r²SCAN_gap_without_the_coupling_eV": 1.38, "r²SCAN_gap_with_the_coupling_eV": 1.38, "valence_top_at": "Γ", "conduction_bottom_at": "zone-boundary point k = (0, 0, 0.5)", "valence_spin_splitting_meV": 0, "valence_spin_splitting_coefficient_α_eV_Å": 0, "conduction_spin_splitting_meV": 0, "conduction_spin_splitting_coefficient_α_eV_Å": 0}, "structure": {"cell": {"a": 7.929, "b": 3.785, "c": 9.856, "beta": 109.16}, "sites": [["Tl", "2e", 0.2256, 0.25, 0.1979], ["Ag", "2e", 0.4464, 0.25, 0.8903], ["Hf", "2e", 0.81, 0.25, 0.3469], ["S", "2e", 0.3948, 0.25, 0.628], ["S", "2e", 0.7713, 0.25, 0.0838], ["S", "2e", 0.9534, 0.25, 0.626]], "relaxed_in": "r²SCAN", "starting_structure": "a calculated one from the Open Quantum Materials Database"}, "ground_state": {"method": "r²SCAN", "program": "dft", "energy_above_hull_meV_per_atom": 9, "magnetic_order": "none"}, "notes_on_the_results": {"notes": ["Without the coupling, neither edge is a threefold level that lies clear of the other bands, so no split-off energy is given."]}, "run_times": {"this_property": ["r²SCAN+SOC single point with band energies (12 atoms, 36 k-points, with a search for the band edges over many further k-points): 20 s on 16 vCPUs (Intel Xeon)."]}}